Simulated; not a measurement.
{"formula": "SrLaAsSe", "space_group": "R3m", "property": "point defect", "of": {"defect": "Y on Sr's site"}, "method": {"name": "HSE06 supercell at one k-point, with the atoms held where r²SCAN+rVV10 left them after a search in PBEsol, and corrected for its size", "program": "VASP 6.6.1, with our DFT code for the band gap and the permittivities, and pydefect 0.10.1 for the correction"}, "notes": ["Charges from +1 to −1 were calculated, in a supercell of 48 atoms whose images lie 11.7 Å apart. There, at one mean-value k-point, away from Γ, VASP relaxed ten defect structures with PBEsol, and then, with r²SCAN+rVV10, the best at each charge that the defect held. A relaxation stops, often at its first step in the second functional, once it is predicted to gain under 4 meV more in the first or 8 meV in the second, and that gain is counted. One that runs out of steps may have up to 50 meV left. The size correction (after Kumagai and Oba) uses a static permittivity of 14.8 to 19.6 by axis.", "Only the nearest neighbours are listed, so longer bonds may be left out.", "A shallow level's depth isn't the hybrid's own, since the model takes its mass and permittivity from the study in r²SCAN.", "The remaining notes are on the crystal's structure and ground state.", "The gap in r²SCAN+rVV10 is typically 20 to 30% too narrow, by our tests."], "caution": "Some of these results are doubtful; see the notes after them.", "structure": {"cell": {"a": 4.402, "c": 21.583}, "sites": [["Sr", "3a", 0, 0, 0], ["La", "3a", 0, 0, 0.4933], ["As", "3a", 0, 0, 0.753], ["Se", "3a", 0, 0, 0.2456]], "relaxed_in": "r²SCAN+rVV10", "starting_structure": "a calculated one from the Alexandria database"}, "values": {"host_band_gap_eV": 1.36, "stable_charges": [1, 0], "transition_levels": [{"charges": "+1/0", "above_valence_band_eV": 1.35, "below_conduction_band_eV": 0.02, "kind": "shallow donor"}]}, "ground_state": {"method": "r²SCAN+rVV10", "program": "our DFT code", "energy_above_hull_meV_per_atom": 65, "magnetic_order": "none"}, "notes_on_the_results": {"notes": ["VASP then ran HSE06 on two of the defect's structures and on the perfect cell, with the atoms held. Those are the states that were stable in r²SCAN or might become so, and the hybrid hasn't tested any other charge. The valence-band top is the perfect cell's highest level, moved by r²SCAN's step from its k-point to the true top, and the gap of 1.4 eV is HSE06's by our DFT code.", "As the Fermi level rises through the gap, the defect's charge goes from +1 to 0. (+1/0) is shallow: no deeper state of its electron was found, and a hydrogen-like model with a calculated band mass of 0.36 free-electron masses binds it by roughly 0.016 eV. No negative state was found to be stable in the gap.", "Counting from the valence-band top, the study from r²SCAN+rVV10's energies, in the same gap, has (+1/0) shallow, about 0.016 eV from the conduction-band bottom by a hydrogen-like model.", "At a charge of +1, it has 3 As at 2.93 Å and 3 Se at 3.07 Å, where Sr had 3 As at 3.15 Å and 3 Se at 3.17 Å.", "In HSE06 some of the charge is in a band at a charge of 0, so that state is left out.", "Much of the conduction-band bottom lies on La, whose 4f levels r²SCAN+rVV10 misplaces, so the defect's levels are less sure than usual. At a charge of −1 the extra electrons spread widely from each of the search's usual starting structures that settled in PBEsol, whose conduction band lies too low. So four distorted starting structures were relaxed again at a k-point where that band lies 0.27 eV higher. None gave a settled structure with those electrons localised in the gap. A DX centre isn't ruled out.", "These further numbers aren't settled. A state at a charge of 0 isn't counted, since some of the charge is in a band. If it is counted, then by HSE06's own states, at +1 and 0, (+1/0) lies 0.29 eV inside the conduction band. The energy of so spread an electron depends on the cell. At its one k-point, the perfect crystal's lowest empty level lies 0.51 eV above the conduction-band bottom, and the electron gains up to 0.09 eV by exchange with itself."], "on_the_method": {"known_error": "Twenty donors' levels were 0.13 eV from measured ones on average, but the eight deeper than 0.1 eV were 0.3 off and the worst 1.2."}}, "run_times": {"this_property": ["Our DFT code, r²SCAN single point, 2 runs (4 atoms): 5 s (108 k-points) and 9 s (338 k-points) on 4 vCPUs (AMD EPYC).", "Our DFT code, r²SCAN single point with band energies, 3 runs (4 atoms): from 5 s (108 k-points, bands at 8 k-points) to 11 s (108 k-points, bands at 69 k-points) on 4 vCPUs (AMD EPYC), summing to 24 s.", "Our DFT code, HSE06 single point (4 atoms, 108 k-points): 16 s on 16 vCPUs (AMD EPYC).", "Our DFT code, r²SCAN DFPT Γ-point phonons, permittivity and Born charges with their ground state (4 atoms, 196 k-points, further k-points of its own for the field's response): 23 s on 16 vCPUs (AMD EPYC).", "pydefect, finite-size charge corrections, 10 runs: 2 to 3 s each on 4 vCPUs, summing to 29 s.", "Its runs, timed or not, include those on the perfect crystal, and the semilocal search for the defect's structures."]}}